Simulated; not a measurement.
{"formula": "Bi2Se3", "space_group": "C2/m", "property": "point defect", "of": {"defect": "Br on Se's site", "site": ["Se", "4i", 0.4323, 0, 0.1439]}, "method": {"name": "r²SCAN+rVV10 supercell at one k-point, searched from several starting structures in PBEsol, corrected for its size, and set against HSE06's band edges", "program": "VASP 6.6.1, with our DFT code for the band edges and the permittivity, and pydefect 0.10.1 for the correction", "known_error": "Twenty donors' levels were 0.15 eV from measured ones on average, but the seven deeper than 0.1 eV were 0.4 off and the worst 1.4; formation energies were 0.5 eV off for Schottky and Frenkel pairs, nearly all in halides, and a like calculation of neutral oxygen vacancies was 0.8 eV off."}, "notes": ["Only the nearest neighbours are listed, so longer bonds may be left out.", "The remaining notes are on the crystal's structure and ground state.", "The ground state's two gaps alone don't show whether spin–orbit coupling has inverted the bands.", "Without spin–orbit coupling, the gap in r²SCAN+rVV10 of a compound of Pb, Bi or Po can be far wider than the real one, as it is in PbTe and Bi₂Te₃.", "With spin–orbit coupling a gap in r²SCAN+rVV10 is usually too narrow, unless the bands are inverted, so it needn't be nearer the real one than the gap without."], "caution": "Some of these results are doubtful; see the notes after them.", "values": {"host_band_gap_eV": 0.84, "stable_charges": [1, 0], "transition_levels": [{"charges": "+1/0", "above_valence_band_eV": 0.84, "below_conduction_band_eV": 0.0, "kind": "shallow donor"}], "formation_energy_with_fermi_level_at_valence_band_top_eV": {"+1": -0.15, "0": 0.69}, "formation_energy_with_fermi_level_in_mid_gap_eV": 0.27, "growth_for_these_energies": {"favours_the_defect": "most", "chemical_potentials_from_elements_at_0_K_eV": {"Br": -1.4, "Se": -0.34}, "in_equilibrium_with": ["solid Bi₈Se₉ from the Materials Project", "solid Bi₃Se₄Br from the Materials Project"]}}, "structure": {"cell": {"a": 14.923, "b": 4.044, "c": 9.557, "beta": 93.8}, "sites": [["Bi", "4i", 0.0217, 0, 0.2916], ["Bi", "4i", 0.2331, 0, 0.6989], ["Se", "4i", 0.1705, 0, 0.1391], ["Se", "4i", 0.3597, 0, 0.5049], ["Se", "4i", 0.4323, 0, 0.1439]], "relaxed_in": "r²SCAN+rVV10", "starting_structure": "a calculated one from the Materials Cloud three-dimensional crystals database, as copied in the data set Massive Atomic Diversity"}, "ground_state": {"method": "r²SCAN+rVV10", "program": "our DFT code", "energy_above_hull_meV_per_atom": 62, "magnetic_order": "none"}, "notes_on_the_results": {"notes": ["Charges from +1 to −1 were calculated, in a supercell of 50 atoms whose images lie 9.6 Å apart. There, at one mean-value k-point, away from Γ, VASP relaxed ten defect structures with PBEsol, and then, with r²SCAN+rVV10, the best at each charge that the defect held. A relaxation stops, often at its first step in the second functional, once it is predicted to gain under 4 meV more in the first or 8 meV in the second, and that gain is counted. One that runs out of steps may have up to 50 meV left. The size correction (after Kumagai and Oba) uses a static permittivity of 14 to 81 by axis. Of three sites it is on the one that is lowest at a charge of +1, by 0.27 and 0.38 eV in PBEsol. Its other charges were started only there, and on another site its levels may differ.", "Aligned by the mean electrostatic potential, HSE06's valence-band top lies 0.17 eV below r²SCAN+rVV10's, and its conduction-band bottom 0.09 eV above r²SCAN+rVV10's, whose gap is 0.59 eV with the supercell's settings. These values leave out spin–orbit coupling, which narrows the ground state's gap by 0.23 eV. Unless it is said below, a deep level stays put while those edges move, so its depth changes by that edge's shift.", "The level (+1/0) is shallow: no deeper state of its electron was found by a search that began in PBEsol, and a hydrogen-like model with a calculated band mass of 0.2 free-electron masses binds it by under 0.01 eV.", "At a charge of +1, it has 4 Bi at 2.99 to 3.56 Å and 1 Se at 3.58 Å, where Se had 4 Bi at 2.76 to 3.60 Å and 1 Se at 3.52 Å.", "With the Fermi level at the valence-band top, the formation energy is 2.13 eV at a charge of −1. By these runs that charge is never stable, and in a larger cell the defect may not keep it.", "Br₂ is taken as no richer than at 1000 K and 1 bar, and all else is at 0 K. With the Fermi level less than 0.15 eV above the valence-band top its energy is below zero, so it would form until it had pushed the Fermi level back.", "The remaining notes are on the crystal's structure and ground state.", "The crystal lies 62 meV per atom above another structure of this formula, a measured one (COD 9011965) in space group R-3m."]}, "run_times": {"this_property": ["Our DFT code, r²SCAN single point, 2 runs (10 atoms): 9 s (40 k-points) and 14 s (144 k-points) on 4 vCPUs (AMD EPYC).", "Our DFT code, r²SCAN single point with band energies (10 atoms, 96 k-points, bands at 140 k-points): 14 s on 16 vCPUs (AMD EPYC).", "Our DFT code, r²SCAN single point with band energies, 5 runs (10 atoms): from 15 s (81 k-points, bands at 4 k-points) to 21 s (96 k-points, bands at 39 k-points) on 4 vCPUs (AMD EPYC), summing to 87 s.", "Our DFT code, HSE06 single point with band energies (10 atoms, 60 k-points, bands at 6 k-points): 3.0 min on 16 vCPUs (AMD EPYC).", "Our DFT code, r²SCAN DFPT Γ-point phonons, permittivity and Born charges with their ground state (10 atoms, 144 k-points, further k-points of its own for the field's response): 2.1 min on 16 vCPUs (AMD EPYC).", "pydefect, finite-size charge corrections, 9 runs: 2 to 4 s each on 4 vCPUs, summing to 24 s.", "Its runs, timed or not, include those on the perfect crystal, and any on an element, but not those behind its hull of competing phases."]}}